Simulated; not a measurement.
{"formula": "MgSO4", "space_group": "Pmn2_1", "property": "orbital make-up of the electronic states", "method": {"name": "r²SCAN, with Löwdin's projections of the states", "program": "our DFT code", "known_error": "In our tests on 61 crystals, our DFT code and VASP agreed within 0.05 eV on a centre and 1 point on a share nine times in ten, but another choice of orbitals often changes a share by 10 to 60% of itself, and typically moves a centre by 0.1 eV, or by 0.3 for an early metal's d and 0.7 for a metal's p."}, "notes": ["Our DFT code projects the states on free atoms' orbitals, made orthogonal by Löwdin's method, and our own script averages over energy, so counts and shares are approximate.", "A shell's centre is the mean energy of the middle 80% of its filled states, over all its element's atoms, and its marks are the means around their 10% and 90% points. Its count includes its share of the bonds, so a formally empty shell has one too.", "What a shell has below the lowest energy that is counted, as in the 2s bands of N, O and F, is left out, so its count can be short.", "Energies are from the valence-band top, and states are counted down to −12 eV. A shell may have gaps between its marks, so its centre is a mean and needn't be a level. Weight in a distant band can pull a mark far out, and the centre too.", "The shares of the highest filled and the lowest empty state are means over any states that are degenerate with them. Those within 0.3 eV can differ, since a flatter band nearby can outweigh that state.", "The remaining notes are on the crystal's structure and ground state.", "The gap in r²SCAN is typically 20 to 30% too narrow, by our tests."], "caution": "Some of these results are doubtful; see the notes after them.", "values": {"filled_shells": {"S 3p": {"electrons_per_atom": 1.2, "centre_eV": -6.31, "lower_mark_eV": -6.9, "upper_mark_eV": -3.7}, "O 2p": {"electrons_per_atom": 5.0, "centre_eV": -3.04, "lower_mark_eV": -7.0, "upper_mark_eV": -0.5}}, "shares_within_0.3_eV_of_the_valence_band_top_percent": {"O 2p": 99, "the rest": 1}, "shares_within_0.3_eV_of_the_conduction_band_bottom_percent": {"O 2p": 5, "the rest": 94}, "shares_of_the_highest_filled_state_percent": {"O 2p": 99, "the rest": 1}, "shares_of_the_lowest_empty_state_percent": {"O 2p": 4, "the rest": 96}}, "structure": {"cell": {"a": 5.907, "b": 4.701, "c": 4.624}, "sites": [["Mg", "2a", 0, 0.0736, 0], ["S", "2a", 0, 0.6669, 0.4279], ["O", "2a", 0, 0.3723, 0.3324], ["O", "2a", 0, 0.6952, 0.7425], ["O", "4b", 0.1992, 0.8221, 0.3021]], "relaxed_in": "r²SCAN", "starting_structure": "a calculated one from the Open Quantum Materials Database"}, "ground_state": {"method": "r²SCAN", "program": "our DFT code", "energy_above_hull_meV_per_atom": 27, "magnetic_order": "none"}, "notes_on_the_results": {"notes": ["The rest of the states lies in shells that aren't named, such as most elements' outer s, or in no orbital, as between the atoms. At the conduction-band bottom it is so large that the named shells are a poor description. Most metals' empty p shells aren't projected on, so their neighbours' counts and shares take in part of that weight.", "The remaining notes are on the crystal's structure and ground state.", "The crystal lies 27 meV per atom above another structure of this formula, a measured one (COD 2300128) in space group Cmcm."]}, "run_times": {"this_property": ["Our DFT code, r²SCAN single point with density of states (12 atoms, 180 k-points, 1,440-point k-mesh for the density of states): 20 s on 16 vCPUs (Intel Xeon)."]}}